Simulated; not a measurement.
{"formula": "CaAl2GeO6", "space_group": "R-3", "property": "electric field gradients and quadrupole couplings", "method": {"name": "r²SCAN", "program": "dft", "known_error": "In our tests on 74 crystals, 83 quadrupole couplings of various elements lay typically 10% from the measured ones, and within 25% four times in five, though small ones can be far off."}, "notes": ["The gradients are for atoms at rest. Vzz is the tensor's principal value of largest size. A coupling is the size of eQVzz/h, for the isotope's tabulated quadrupole moment Q (Stone, IAEA, INDC(NDS)-0833, 2021).", "The remaining notes are on the crystal's structure and ground state.", "The gap in r²SCAN is typically 20 to 30% too narrow, by our tests."], "structure": {"cell": {"a": 4.883, "c": 16.606}, "sites": [["Ca", "3a", 0, 0, 0], ["Al", "6c", 0, 0, 0.177], ["Ge", "3b", 0, 0, 0.5], ["O", "18f", 0.0049, 0.3449, 0.7737]], "relaxed_in": "r²SCAN", "starting_structure": "a calculated one from the Open Quantum Materials Database"}, "values": {"sites": {"Ca": {"Vzz_1e21_V_per_m2": -4.81, "asymmetry": 0.0, "isotope": "43Ca", "quadrupole_coupling_size_MHz": 4.74, "highest_NQR_line_MHz": 1.02}, "Al": {"Vzz_1e21_V_per_m2": 1.27, "asymmetry": 0.0, "Vzz_axis": "along c", "isotope": "27Al", "quadrupole_coupling_size_MHz": 4.5, "highest_NQR_line_MHz": 1.35}, "Ge": {"Vzz_1e21_V_per_m2": 2.65, "asymmetry": 0.0, "isotope": "73Ge", "quadrupole_coupling_size_MHz": 12.6, "highest_NQR_line_MHz": 2.09}, "O": {"Vzz_1e21_V_per_m2": 4.83, "asymmetry": 0.57, "isotope": "17O", "quadrupole_coupling_size_MHz": 2.99, "highest_NQR_line_MHz": 0.849}}}, "ground_state": {"method": "r²SCAN", "program": "dft", "energy_above_hull_meV_per_atom": 75, "magnetic_order": "none"}, "notes_on_the_results": {"notes": ["By Löwdin's projections, Al's p orbital along the axis of Vzz holds 0.43 electrons, and the two across it 0.42 each on average. These counts move charge from anions to cations, so they compare only between sites with like neighbours, and to about 0.03 electron. In our tests an imbalance of under 0.2 electron followed the gradient poorly."]}, "run_times": {"this_property": ["r²SCAN single point with electric field gradients (10 atoms, 432 k-points): 8 s on 4 vCPUs (AMD EPYC).", "r²SCAN single point (10 atoms, 432 k-points): 11 s on 4 vCPUs (AMD EPYC).", "Together these used 76 vCPU-seconds."]}}